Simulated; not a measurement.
{"formula": "Ge", "space_group": "Fd-3m", "property": "the elastic constants, and the bulk, shear and Young's moduli", "method": {"name": "small strains, starting from the crystal as relaxed in SCAN", "program": "VASP 6.6.1", "run_in": "SCAN", "as_run": ["VASP strained the relaxed crystal, in SCAN."], "in_general": "The cell is strained slightly along each independent direction, its atoms are relaxed, and the elastic constants are read from the stresses, in the ground state's own method and magnetic order. The moduli are Hill's means for a dense polycrystal at 0 K. They say how a perfect crystal gives at first, and nothing of when it yields or breaks. Our DFT code, VASP or ABINIT gives the forces and stresses, and our own scripts fit the constants to them. Outside our DFT code they also relax the atoms, and they correct VASP's stress for its cutoff."}, "notes": ["VASP strained the relaxed crystal, in SCAN."], "structure": {"origin_choice": 2, "cell": {"a": 5.669}, "sites": [["Ge", "8a", 0.125, 0.125, 0.125]], "relaxed_in": "SCAN", "starting_structure": "a measured one from the Crystallography Open Database"}, "values": {"bulk_modulus_in_GPa": 72, "shear_modulus_in_GPa": 54, "Young's_modulus_in_GPa": 130}, "notes_on_the_results": {"notes": ["Elastic constants in GPa (atoms relaxed under strains of about 2%): C₁₁ = 125, C₁₂ = 46.1, C₄₄ = 66.8.", "A polycrystal, by Hill's mean: bulk modulus 72.4 GPa, shear modulus 54.1 GPa, Young's modulus 130 GPa, Poisson's ratio 0.20."]}, "run_times": {"this_calculation": ["The learned potential PET-OMat, finite-difference Hessian to precondition DFT's relaxation, 2 runs (2 atoms): 10 to 11 s each on 4 vCPUs (Intel Xeon).", "VASP, SCAN relaxation in a fixed cell for the elastic constants, 2 runs (2 atoms, 20×20×20 k-mesh, 3 steps): 11 to 15 min each on 16 vCPUs (AMD EPYC).", "Together these used 6.8 vCPU-hours."]}}